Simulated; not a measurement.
{"formula": "MgCoBO4", "space_group": "Pnma", "property": "point defect", "of": {"defect": "F on O's site", "site": ["O", "8d", 0.1501, 0.5398, 0.2782]}, "method": {"name": "HSE06 supercell at one k-point, with the atoms held where r²SCAN left them after a search in PBEsol, and corrected for its size", "program": "VASP 6.6.1, with our DFT code for the band gap and the permittivities, and pydefect 0.10.1 for the correction"}, "notes": ["Only the nearest neighbours are listed, so longer bonds may be left out. The host's Co may turn high-spin beside a defect, which wasn't sought, so lower states may have been missed.", "HSE06 may make the gap of a non-magnetic compound of Co far too wide, as it does pyrite's by over 1 eV, so levels may lie nearer one edge or both than is given.", "The remaining notes are on the crystal's structure and ground state.", "The gap in r²SCAN is typically 20 to 30% too narrow, by our tests."], "caution": "Some of these results are doubtful; see the notes after them.", "values": {"host_band_gap_eV": 4.4, "stable_charges": [1, 0], "transition_levels": [{"charges": "+1/0", "above_valence_band_eV": 2.6, "below_conduction_band_eV": 1.8}]}, "structure": {"cell": {"a": 9.837, "b": 5.682, "c": 4.319}, "sites": [["Mg", "4c", 0.2264, 0.25, 0.4898], ["Co", "4a", 0, 0, 0], ["B", "4c", 0.414, 0.25, 0.9151], ["O", "4c", 0.0532, 0.25, 0.7426], ["O", "4c", 0.4173, 0.25, 0.2526], ["O", "8d", 0.1501, 0.5398, 0.2782]], "relaxed_in": "r²SCAN", "starting_structure": "a guess, made by putting other elements into another crystal's structure, and relaxing or resizing it with learned potentials"}, "ground_state": {"method": "r²SCAN", "program": "our DFT code", "energy_above_hull_meV_per_atom": 0, "magnetic_order": "none"}, "notes_on_the_results": {"notes": ["Charges from +1 to −1 were calculated, in a supercell of 112 atoms whose images lie 10.3 Å apart. There, at one mean-value k-point, away from Γ, VASP relaxed eleven defect structures with PBEsol, and then, with r²SCAN, the best at each charge that the defect held. A relaxation stops, often at its first step in the second functional, once it is predicted to gain under 4 meV more in the first or 8 meV in the second, and that gain is counted. One that runs out of steps may have up to 50 meV left. The size correction (after Kumagai and Oba) uses a static permittivity of 6.6 to 9.0 by axis. Of three sites it is on the one that is lowest at a charge of +1, by 0.34 and 0.88 eV in PBEsol. Its other charges were started only there, and on another site its levels may differ.", "VASP then ran HSE06 on two of the defect's structures and on the perfect cell, with the atoms held. Those are the states that were stable in r²SCAN or might become so, and the hybrid hasn't tested any other charge. The valence-band top is the perfect cell's highest level, moved by r²SCAN's step from its k-point to the true top, and the gap of 4.4 eV is HSE06's by our DFT code.", "As the Fermi level rises through the gap, the defect's charge goes from +1 to 0. (+1/0) lies 2.60 eV above the valence-band top and 1.80 eV below the conduction-band bottom. No negative state was found to be stable in the gap.", "Counting from the valence-band top, the study from r²SCAN's energies, in the same gap, has (+1/0) at 2.90 eV.", "At a charge of +1, it has 1 Co at 1.94 Å, 2 Mg at 1.99 to 2.11 Å and 1 B at 2.20 Å, where O had 1 B at 1.47 Å, 1 Co at 1.92 Å and 2 Mg at 2.03 to 2.11 Å, and lies 0.3 Å off the site. At a charge of 0, with one unpaired electron and 90% of the atoms' spin on one Co, it has 2 Mg at 1.93 to 2.02 Å, 1 Co at 2.12 Å and 1 B at 2.16 Å, where O had 1 B at 1.47 Å, 1 Co at 1.92 Å and 2 Mg at 2.03 to 2.11 Å, and lies 0.3 Å off the site.", "At a charge of −1 the extra electrons spread widely from each of the search's usual starting structures that settled in PBEsol, whose conduction band lies too low. So three distorted starting structures were relaxed again at a k-point where that band lies 0.16 eV higher. None gave a settled structure with those electrons localised in the gap. A DX centre isn't ruled out."], "on_the_method": {"known_error": "Twenty donors' levels were 0.13 eV from measured ones on average, but the eight deeper than 0.1 eV were 0.3 off and the worst 1.2."}}, "run_times": {"this_property": ["Our DFT code, r²SCAN single point (28 atoms, 40 k-points): 10 s on 4 vCPUs (Intel Xeon).", "Our DFT code, HSE06 single point with band energies (28 atoms, 48 k-points, bands at 2 k-points): 2.0 min on 16 vCPUs (Intel Xeon).", "Our DFT code, r²SCAN single point with band energies (28 atoms, 105 k-points, bands at 4 k-points): 15 s on 4 vCPUs (Intel Xeon).", "Our DFT code, r²SCAN DFPT Γ-point phonons, permittivity and Born charges with their ground state (28 atoms, 60 k-points, further k-points of its own for the field's response): 1.7 min on 16 vCPUs (Intel Xeon).", "pydefect, finite-size charge corrections, 12 runs: 1 to 3 s each on 4 vCPUs (AMD EPYC), summing to 27 s.", "Its runs, timed or not, include those on the perfect crystal, and the semilocal search for the defect's structures."]}}